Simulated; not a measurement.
{"material": "Fe₃Sn", "family": "compounds of solder joints and wire bonds", "design": {"compound": "Fe3Sn", "pad": "Fe", "solder": "Sn"}, "formula": "Fe3Sn", "started_from": "a measured structure of the plain compound (Svensk Kemisk Tidskrift 59, 165, 1947; Crystallography Open Database 1538363)", "space_group_of_that_start": "P6_3/mmc", "method": "r²SCAN, at 0 K, with the cell and atoms relaxed and without spin–orbit coupling", "check_against_measurements": {"summary": "For plain compounds the change of volume passed its check against diffraction, where differences between two missed by 1.6 percentage points (root mean square, 106 crystals), or 2.1 for those of Fe and Co (19). Differences in the heat missed calorimetry's by 11 kJ for each mole of atoms on 44 crystals, and by 9 on 8 of Fe and Co. Young's modulus was compared with measurements on 15, one of them calculated in another structure, while Fe₃Al, tried later, gave no value. The energy above rivals is unchecked.", "properties": {"change of volume": {"bar": "met", "least_change_taken_as_resolved": "2.2 percentage points"}, "heat of reaction": {"bar": "missed, with an error in a change of 11 kJ for each mole of atoms, against a bar of 8 and 27 for predicting no change", "least_change_taken_as_resolved": "11.1 kJ/mol of atoms"}, "Young's modulus": {"bar": "missed, with an error in a ratio of a factor of 1.33, against a bar of 1.22 and 1.58 for predicting no change", "least_change_taken_as_resolved": "34%"}}}, "warnings": "The compound is in the lowest of the ordered structures that were tried, which isn't always the one that is known, and it may form only when hot or under pressure. Most measured compounds of Cu, Ni, Fe and Co give out more heat than is calculated, so a positive heat needn't mean that one doesn't form. The rivals are the elements and a list of binary compounds, calculated in the same way, with no solid solutions or ternary compounds. Phonons aren't tested.", "volume_change_on_forming_from_the_solid_elements_percent": -9.97, "heat_of_formation_kJ_per_mole_of_atoms": 3.17, "energy_above_its_rivals_kJ_per_mole_of_atoms": 3.17, "rivals_lowest_mixture_by_shares_of_the_atoms": {"Fe": 0.75, "Sn": 0.25}, "largest_move_of_an_atom_on_relaxing_angstrom": 0.0, "largest_strain_of_the_cells_shape_percent": 0.5, "passes_the_test_of_stability": true, "test_of_stability": "On relaxing, no atom moves by over 0.6 Å and the cell's shape strains by at most 12%. The crystal also lies at most 5 kJ for each mole of atoms above its rivals, or, if the compound without additives already lies above its own rivals, at most 5 kJ more than that.", "volume_cubic_angstrom_per_atom": 14.148, "density_g_per_cm3": 8.399, "structure_before_relaxing": {"cell_angstrom": [[5.447, 0.0, 0.0], [-2.7235, 4.7172, 0.0], [0.0, 0.0, 4.352]], "symbols": ["Fe", "Fe", "Fe", "Fe", "Fe", "Fe", "Sn", "Sn"], "fractional_positions": [[0.849, 0.698, 0.25], [0.151, 0.302, 0.75], [0.151, 0.849, 0.75], [0.849, 0.151, 0.25], [0.302, 0.151, 0.25], [0.698, 0.849, 0.75], [0.33333, 0.66667, 0.25], [0.66667, 0.33333, 0.75]]}, "structure_after_relaxing": {"cell_angstrom": [[5.4841, 0.0, -0.0], [-2.742, 4.7494, -0.0], [0.0, -0.0, 4.3455]], "symbols": ["Fe", "Fe", "Fe", "Fe", "Fe", "Fe", "Sn", "Sn"], "fractional_positions": [[0.84947, 0.69893, 0.25], [0.15053, 0.30107, 0.75], [0.15053, 0.84947, 0.75], [0.84947, 0.15053, 0.25], [0.30107, 0.15053, 0.25], [0.69893, 0.84947, 0.75], [0.33333, 0.66667, 0.25], [0.66667, 0.33333, 0.75]]}, "hill_moduli_GPa": {"young": 139.0, "bulk": 117.9, "shear": 53.3}, "elastic_constants_in_the_relaxed_structures_axes_GPa": [[182.1, 79.1, 73.8, 0.0, -0.0, -0.0], [79.1, 182.1, 73.8, 0.0, -0.0, -0.0], [73.8, 73.8, 252.1, 0.0, 0.0, -0.0], [0.0, 0.0, 0.0, 45.5, -0.0, 0.0], [-0.0, -0.0, 0.0, -0.0, 45.5, -0.0], [-0.0, -0.0, -0.0, 0.0, -0.0, 51.5]], "elasticity": "Voigt order xx, yy, zz, yz, xz, xy, with engineering shears, from stresses under strains of about 1% with the atoms relaxed. The moduli are Hill's means for random grains.", "moments_from_a_parallel_start_bohr_magnetons": [2.77, 2.77, 2.77, 2.77, 2.77, 2.77, -0.1, -0.1], "run_times": ["r²SCAN relaxation of the cell, 4 runs (8 atoms): 83 to 287 s each on 16 vCPUs (AMD EPYC, Intel Xeon).", "r²SCAN relaxation in a strained cell, 4 runs (8 atoms): 93 to 811 s each on 16 vCPUs (AMD EPYC, Intel Xeon).", "r²SCAN relaxation in a strained cell (8 atoms): 700 s on 60 vCPUs (AMD EPYC)."]}